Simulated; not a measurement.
{"fragment": "cyclo[CCH(O)CH2CH2CCHCHCH2]", "formula": "C8H9O", "face": "Rh(100)", "about": "Part of a network of reactions for the thermal atomic layer deposition of Rh on itself. The slab was cut from the crystal at rev-vdW-DF2's lattice (a = 3.811 Å), and is 7.6 Å thick, with its lowest 60% of atoms held. In rev-vdW-DF2 its surface energy is 14% above that of the lowest face that was tried, (111). In rev-vdW-DF2's tests of this slab with Cl, CO and an adatom, a finer k-mesh than the energies' moved an energy of adsorption by up to 0.01 eV (0.6%), a wider cell (where the site was the same) by 0.007 eV (0.4%), and more held layers by 0.02 eV (1.1%), where the percentages are of those energies' mean size.", "method": "Plane-wave PAW DFT. rev-vdW-DF2 made the structures and vibrations, from starts that learned potentials proposed, and r²SCAN+rVV10, optB88-vdW and RPBE are single points on those structures. optB88-vdW is close kin to rev-vdW-DF2, so their agreement shows little, and RPBE has no dispersion, so it binds large fragments too weakly. A star marks what is adsorbed. Each fragment is alone in its cell on a clean face, where a film that grows is crowded and rough. Energies are electronic, with no zero-point energy unless they say so. The slab is Rh80, with its lowest 48 atoms held, in a cell of 1.16 nm² by 25 Å, with a dipole correction. Its k-mesh is 2×2 shifted for structures and 3×3 for energies, which are extrapolated from a Gaussian smearing of 0.2 eV. Each energy had a search for lower electronic states. rev-vdW-DF2's also tested for a magnet, and the other methods have spin only where it found one. Free molecules and solids were relaxed in rev-vdW-DF2 too, in cells and meshes of their own, and each method has one cutoff for them and the slab. Atoms count as bonded within 1.22 times the sum of their covalent radii plus 0.1 Å, and hollows of different stacking aren't told apart. Wavenumbers are with the slab held still, so by the reduced mass the stretch of a bond to one of its atoms is too low, by up to about half where that atom is much the lighter.", "search": "The learned potential PET-MAD relaxed 112 starts, which were made by docking it at random sites. It then tried 96 changes to the lowest. Another learned potential relaxed 144 more starts. DFT relaxed 2 of the proposed structures.", "known_errors": ["Against 9 binding energies of H, O and small molecules on Ru, Rh and Ir, derived from measurements, the mean absolute error was 0.33 eV (29% of the mean size) in rev-vdW-DF2, 0.49 (43%) in r²SCAN+rVV10, 0.33 (29%) in optB88-vdW and 0.29 (25%) in RPBE. In rev-vdW-DF2, all of them were too strong. RPBE's error is mostly that of NH₃ and two alkanes, which it binds too weakly or not at all. In rev-vdW-DF2, 7 differences between them of over 0.2 eV (0.61 on average) were 25% off, and 100% had the right sign. So rev-vdW-DF2 missed our pass mark (0.2 eV and 25%, with differences under 50% off and 85% right in sign). Trends between faces are barely tested. No measured case had a halogen, a precursor or a large ligand, or was on Mo or a compound.", "A random 75 early fragments were searched again, about three times as hard and from another seed. In rev-vdW-DF2 that found a state over 0.1 eV lower (3% of a mean formation energy) in 6 of them, by at most 0.8 eV. The larger ones among them had had about 50 to 65 starts on PET-MAD, where later ones have 112."], "first_starts_that_became_something_else_on_PET-MAD": {"[O][CH]1[CH2][CH2][C]2[CH][CH][CH2][C]21*": 16, "cyclo[C(O)CCH2CHCHCCH2CH2]* + H*": 14, "cyclo[CCCH2CH2CH(O)CCH2CH]* + H*": 8, "cyclo[C(O)CH2CHCHCCH2CH2CH]*": 4, "others": 23}, "formation_energy_eV": {"reaction": "H2O(g) + 8 CH4(g) → cyclo[CCH(O)CH2CH2CCHCHCH2]* + 12.5 H2(g)", "rev-vdW-DF2": 6.44, "r²SCAN+rVV10": 7.07, "optB88-vdW": 6.5, "RPBE": 10.05, "range": "3.61 eV, 48% of their mean size (0.63 eV without RPBE)", "signs": "agree"}, "in_rev-vdW-DF2": {"bonded": "O to 2 Rh; C to 2 Rh (×2); C to 1 Rh (×2)", "bonds_to_the_slab_Å": {"O1–Rh(s)": [2.08, 2.12], "C4–Rh(s)": [2.02, 2.07], "C8–Rh(s)": [2.13], "C10–Rh(s)": [2.28], "C12–Rh(s)": [2.04, 2.05]}, "own_bonds_Å": {"O1–C2": 1.44, "C2–C4": 1.51, "C4–C5": 1.53, "C5–C8": 1.52, "C8–C10": 1.43, "C10–C12": 1.48, "C12–C13": 1.52, "C2–C16": 1.55, "C13–C16": 1.55}, "bader_charge_e": -0.77, "bader_charges_e": {"O1": -0.94, "C2": 0.49, "C4": -0.2, "C5": 0.02, "C8": -0.07, "C10": -0.11, "C12": -0.18, "C13": 0.04, "C16": 0.03}, "work_function_eV": {"clean": 5.37, "with_it": 4.38}, "d_band_centre_of_the_bonded_atoms_when_clean_eV": -1.69, "largest_move_of_a_slab_atom_Å": 0.15, "wavenumbers_cm-1": "126 151 166 211 233 290 306 345 348 366 412 453 473 487 496 626 669 703 731 779 789 841 853 890 896 932 982 997 1017 1049 1076 1113 1131 1135 1188 1229 1231 1265 1280 1293 1306 1349 1379 1390 1417 2659 2833 2836 2858 2886 2909 2946 2984 3022", "poses_and_their_eV_above_it_on_the_structures_mesh": [["O to 2 Rh; C to 2 Rh (×2); C to 1 Rh (×2)", 0.0], ["O to 2 Rh; C to 2 Rh (×2); C to 1 Rh (×2)", 0.16]], "structure_Å": "O1 0.00 0.00 1.63; C2 0.01 -1.20 2.42; H3 -0.86 -1.11 3.10; C4 -0.13 -2.46 1.60; C5 -0.18 -3.75 2.41; H6 -1.10 -4.33 2.13; H7 -0.32 -3.54 3.49; C8 1.01 -4.66 2.22; H9 0.96 -5.61 2.76; C10 2.32 -4.15 1.93; H11 3.18 -4.76 2.29; C12 2.58 -2.73 1.59; C13 2.62 -1.65 2.66; H14 3.04 -0.74 2.21; H15 3.32 -1.96 3.46; C16 1.27 -1.28 3.33; H17 1.38 -0.31 3.84; H18 1.03 -2.02 4.12; Rh(s) -1.44 0.26 0.09; Rh(s) 1.33 0.27 0.05; Rh(s) -1.40 -2.43 0.02; Rh(s) 1.26 -2.42 0.07; Rh(s) 1.28 -5.12 0.15; Rh(s) 3.92 -2.46 0.08"}, "run_times": ["a search for a fragment's poses with the learned potential PET-MAD (98 atoms): 752 s on 16 vCPUs (AMD EPYC).", "relaxations with a learned potential, and not DFT (98 atoms): 36 s on one shared H100.", "rev-vdW-DF2 relaxation of a slab, 3 runs (80 to 98 atoms): 67 to 154 s each on 16 vCPUs (AMD EPYC, Intel Xeon).", "rev-vdW-DF2 single point on a slab, with a search for lower electronic states, 3 runs (80 to 98 atoms): 36 to 3,403 s each on 16 vCPUs (AMD EPYC, Intel Xeon).", "r²SCAN+rVV10 single point on a slab, with a search for lower electronic states, 2 runs (80 to 98 atoms): 157 to 428 s each on 16 vCPUs (AMD EPYC, Intel Xeon).", "optB88-vdW single point on a slab, with a search for lower electronic states, 2 runs (80 to 98 atoms): 129 to 286 s each on 16 vCPUs (Intel Xeon).", "RPBE single point on a slab, with a search for lower electronic states, 2 runs (80 to 98 atoms): 69 to 153 s each on 16 vCPUs (AMD EPYC, Intel Xeon).", "rev-vdW-DF2 force constants of an adsorbate by finite differences in the DFT code, 3 runs (98 atoms): 830 to 1,542 s each on 16 vCPUs (AMD EPYC, Intel Xeon)."]}